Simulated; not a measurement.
{"formula": "MgPd14Zn", "space_group": "P4/mmm", "property": "orbital make-up of the electronic states", "method": {"name": "r²SCAN, with Löwdin's projections of the states", "program": "our DFT code", "known_error": "In our tests on 61 crystals, our DFT code and VASP agreed within 0.05 eV on a centre and 1 point on a share nine times in ten, but another choice of orbitals often changes a share by 10 to 60% of itself, and typically moves a centre by 0.1 eV, or by 0.3 for an early metal's d and 0.7 for a metal's p."}, "notes": ["Our DFT code projects the states on free atoms' orbitals, made orthogonal by Löwdin's method, and our own script averages over energy, so counts and shares are approximate.", "A shell's centre is the mean energy of the middle 80% of its filled states, over all its element's atoms, and its marks are the means around their 10% and 90% points. Its count includes its share of the bonds, so a formally empty shell has one too.", "In our tests against measurement (in arXiv:1505.05245 and arXiv:2007.11150), r²SCAN put the d states of Zn and Cd 1.6 to 3.2 eV too high.", "Energies are from the Fermi level, and states are counted down to −12 eV, or −17 for Zn 3d. A shell may have gaps between its marks, so its centre is a mean and needn't be a level. Weight in a distant band can pull a mark far out, and the centre too.", "Densities of states are of both spins, and are converged to about 5%, except beside narrow peaks and in dips. Those at the Fermi level are averaged over about 0.1 eV, so beside a steep edge they take in its tail.", "The rest of the states lies in shells that aren't named, such as most elements' outer s, or in no orbital, as between the atoms. Most metals' empty p shells aren't projected on, so their neighbours' counts and shares take in part of that weight."], "structure": {"cell": {"a": 5.515, "c": 7.811}, "sites": [["Mg", "1a", 0, 0, 0], ["Pd", "1b", 0, 0, 0.5], ["Pd", "1d", 0.5, 0.5, 0.5], ["Pd", "2e", 0, 0.5, 0.5], ["Pd", "2f", 0, 0.5, 0], ["Pd", "8r", 0.2512, 0.2512, 0.2459], ["Zn", "1c", 0.5, 0.5, 0]], "relaxed_in": "r²SCAN", "starting_structure": "a calculated one from the Alexandria database"}, "values": {"filled_shells": {"Pd 4d": {"electrons_per_atom": 9.3, "centre_eV": -2.53, "lower_mark_eV": -4.5, "upper_mark_eV": -0.6}, "Zn 3d": {"electrons_per_atom": 10.0, "centre_eV": -6.91, "lower_mark_eV": -7.0, "upper_mark_eV": -6.3}}, "states_at_the_fermi_level_per_eV_per_atom": 1.26, "mean_states_per_eV_per_atom_in_ranges_from_the_fermi_level": {"−1.5 to 0 eV": 1.7, "−0.3 to 0 eV": 1.56, "0 to 0.3 eV": 0.81, "0 to 1.5 eV": 0.39}, "shares_at_the_fermi_level_percent": {"Pd 4d": 93, "the rest": 7}, "states_at_the_fermi_level_per_eV_per_atom_of_its_element": {"Pd 4d": 1.35, "Zn 3d": 0.005}}, "ground_state": {"method": "r²SCAN", "program": "our DFT code", "energy_above_hull_meV_per_atom": 10, "magnetic_order": "none"}, "notes_on_the_results": {"notes": ["Within 1.5 eV of the Fermi level the density of states, per eV and atom and averaged over about 0.1 eV, is highest (2.14) at −1.35 eV. Within 1.5 eV of the Fermi level it is lowest (0.24) at +0.90 eV."]}, "run_times": {"this_property": ["Our DFT code, r²SCAN single point with density of states (16 atoms, 245 k-points, 1,296-point k-mesh for the density of states): 48 s on 16 vCPUs (Intel Xeon)."]}}